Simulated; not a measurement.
{"formula": "KZnAuSe2", "space_group": "Cmme", "property": "relaxed structure and formation energy", "method": {"name": "r²SCAN+rVV10", "program": "dft"}, "notes": ["A learned potential took the relaxation's first steps, and DFT finished it. No distortion of lower symmetry was looked for, except any that an order of spins or orbitals brings, so the crystal may be unstable against one.", "The values with spin–orbit coupling rest on a further run, with no atom moved. All the others leave it out.", "The hull is built from a list of measured and predicted phases of these elements, in the same method. Most of those were relaxed by a learned potential and then loosely by DFT, which in a few left the potential's cell as it was.", "In our tests the cohesive energies of 22 transition metals missed by 0.4 eV per atom on average, and a compound carries its elements' errors in proportion.", "The formation energy is relative to bcc K, hcp Zn, fcc Au and trigonal Se.", "Our list of phases has no other structure of this formula, so none was compared.", "The gap in r²SCAN+rVV10 is typically 20 to 30% too narrow, by our tests."], "values": {"formation_energy_eV_per_atom": -0.784, "energy_above_hull_meV_per_atom": 30, "cohesive_energy_eV_per_atom": 3.15, "band_gap_eV": 1.62, "gap_is_direct": true, "least_direct_gap_eV": 1.62, "density_g_per_cm3": 5.86, "volume_Å3_per_atom": 26.01, "magnetic_order": "none", "formation_energy_with_spin_orbit_eV_per_atom": -0.775, "band_gap_with_spin_orbit_eV": 1.55, "least_direct_gap_with_spin_orbit_eV": 1.55, "dimensions_of_bonding": 3, "is_polar": false, "nearest_neighbours_Å": {"Au–Se": 2.44, "Zn–Se": 2.49, "K–Se": 3.51}, "neighbours": {"K": "8 Se (2 at 3.51, 4 at 3.55 and 2 at 3.96 Å) and 2 Au at 3.67 Å [distorted KSe₈ cube]", "Zn": "4 Se at 2.49 Å and 2 Zn at 3.01 Å [ZnSe₄ tetrahedron, angles 105 to 116°]", "Au": "2 Se at 2.44 Å (180° apart) and 2 Au at 3.01 Å", "Se": "1 Au at 2.44 Å, 2 Zn at 2.49 Å and 4 K (1 at 3.51, 2 at 3.55 and 1 at 3.96 Å)"}, "shortest_distances_of_other_pairs_Å": {"Zn–Au": 3.58}, "lowest_mixture_of_other_formulas": [{"formula": "K2Zn3Se4", "space_group": "Ibam", "share_of_atoms": 0.6, "formation_energy_eV_per_atom": -1.054, "structure_is_from": "the Materials Project"}, {"formula": "KAuSe2", "space_group": "P4/mbm", "share_of_atoms": 0.267, "formation_energy_eV_per_atom": -0.683, "structure_is_from": "the Materials Project"}, {"formula": "Au", "share_of_atoms": 0.133}], "energy_above_that_mixture_meV_per_atom": 30}, "structure": {"cell": {"a": 6.025, "b": 13.279, "c": 6.503}, "sites": [["K", "4g", 0, 0.25, 0.2579], ["Zn", "4a", 0.25, 0, 0], ["Au", "4d", 0, 0, 0.5], ["Se", "8m", 0, 0.1115, 0.7978]], "relaxed_in": "r²SCAN+rVV10", "before_relaxation": {"source": "a calculated one, made by putting other elements into a structure from the Materials Project or the Crystallography Open Database and relaxing it with the learned potential PET-OMat", "space_group": "Cmme", "cell": {"a": 6.275, "b": 13.368, "c": 6.68}, "sites": [["K", "4g", 0, 0.25, 0.259], ["Zn", "4a", 0.25, 0, 0], ["Au", "4d", 0, 0, 0.5], ["Se", "8m", 0, 0.1083, 0.7982]]}}, "notes_on_the_results": {"notes": ["Through its 4 Se, Zn shares edges with 2 Zn. That count leaves out K and Au.", "No moments survive from a start with parallel spins.", "The band gap is direct, at Γ."], "on_the_method": {"known_error": "On compounds with a large volume per atom in our tests, it missed measured formation enthalpies by 0.06 eV per atom and volumes by 1.7% on average. Its competing phases and elements may have used any of our builds. Put on one zero, their energies agreed within 0.13 meV per atom in nine of ten, but about one magnetic run in fifty ended in another state."}}, "run_times": {"relaxation_and_ground_state": ["The learned potential PET-MAD, first guess at the structure, which DFT may not use (10 atoms): 9 s on 4 vCPUs (Intel Xeon).", "r²SCAN+rVV10 single point, 3 runs (10 atoms): from 10 s (36 k-points, spin-polarised) to 16 s (36 k-points) on 4 vCPUs (Intel Xeon), summing to 42 s.", "r²SCAN+rVV10 relaxation (10 atoms, 36 k-points, 6 steps): 11 s on 4 vCPUs (AMD EPYC).", "r²SCAN+rVV10 single point with band energies (10 atoms, 36 k-points, bands at 63 k-points): 10 s on 16 vCPUs (Intel Xeon).", "r²SCAN+rVV10 single point with band energies (10 atoms, 36 k-points, bands at 8 k-points): 13 s on 4 vCPUs (Intel Xeon).", "r²SCAN+rVV10+SOC single point with band energies (10 atoms, 36 k-points, bands at 9 k-points): 20 s on 16 vCPUs (Intel Xeon).", "Together these used 13 vCPU-minutes."]}}